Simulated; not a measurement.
{"formula": "VCoGe", "space_group": "F-43m", "property": "spin–orbit splittings at the band edges", "method": {"name": "r²SCAN with spin–orbit coupling", "program": "dft", "known_error": "In our tests on 11 semiconductors with no atom heavier than tellurium, r²SCAN's split-off energies were typically 5% under the measured ones (in Carrier and Wei, arXiv:cond-mat/0403409), while its gaps are usually too narrow, and its spin splittings have had only one test against measurement (Sakano et al., arXiv:1205.3005)."}, "notes": ["The bands, and so the gap, were made self-consistent with spin–orbit coupling, with no atom moved.", "The remaining notes are on the crystal's structure and ground state.", "In an intermetallic compound, boride, carbide or silicide of a transition metal, the gap in r²SCAN can be too wide as well as too narrow."], "structure": {"cell": {"a": 5.469}, "sites": [["V", "4a", 0, 0, 0], ["Co", "4c", 0.25, 0.25, 0.25], ["Ge", "4b", 0.5, 0.5, 0.5]], "relaxed_in": "r²SCAN", "starting_structure": "a calculated one from the Open Quantum Materials Database"}, "values": {"r²SCAN_gap_without_the_coupling_eV": 0.93, "r²SCAN_gap_with_the_coupling_eV": 0.92, "valence_top_at": "L", "conduction_bottom_at": "X", "valence_spin_splitting_meV": 0, "valence_spin_splitting_coefficient_α_eV_Å": "under 0.05", "conduction_spin_splitting_meV": 0, "conduction_spin_splitting_coefficient_α_eV_Å": "under 0.05"}, "ground_state": {"method": "r²SCAN", "program": "dft", "energy_above_hull_meV_per_atom": 0, "magnetic_order": "none"}, "notes_on_the_results": {"notes": ["Without the coupling, neither edge is a threefold level that lies clear of the other bands, so no split-off energy is given.", "Spins at the valence edge: the band's two branches lie within 1 meV of each other. Near L they have no splitting that is linear in k, or one with a coefficient under 0.05 eV Å. The fit gives about 0.048, which is too small to be resolved here.", "Spins at the conduction edge: the band's two branches lie within 1 meV of each other. Near X they have no splitting that is linear in k, or one with a coefficient under 0.05 eV Å. The fit gives about 0.013, which is too small to be resolved here."]}, "run_times": {"this_property": ["r²SCAN+SOC single point with band energies (3 atoms, 7×7×7 k-mesh, with a search for the band edges over many further k-points): 12 s on 4 vCPUs (AMD EPYC)."]}}